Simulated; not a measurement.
{"formula": "Ba(BF4)(PF6)", "space_group": "P-62m", "property": "thermal expansion", "method": {"name": "harmonic phonons by finite displacements in r²SCAN", "program": "Our DFT code for the forces and phonopy 4.13 for the interpolation, with our own scripts for the force constants and sums", "known_error": "In our tests of r²SCAN, 11 of 136 crystals with a measured structure had an imaginary mode, and in 7 crystals whose lowest mode was at 20i to 73i cm⁻¹, VASP's lay within 9 cm⁻¹ of it."}, "notes": ["The remaining notes are on the crystal's structure and ground state.", "The gap of a halide in r²SCAN is typically 25 to 35% too narrow, by our tests."], "caution": "Some of these results are doubtful; see the notes after them.", "values": {"mean_linear_expansion_at_300_K_1e-6_per_K": null}, "structure": {"cell": {"a": 10.407, "c": 6.171}, "sites": [["Ba", "1a", 0, 0, 0], ["Ba", "2d", "1/3", "2/3", 0.5], ["B", "3g", 0.2486, 0, 0.5], ["P", "3f", 0.5623, 0, 0], ["F", "3f", 0.4098, 0, 0], ["F", "3f", 0.7174, 0, 0], ["F", "6i", 0.1717, 0, 0.3148], ["F", "6k", 0.1264, 0.39, 0.5], ["F", "12l", 0.1276, 0.6276, 0.1861]], "relaxed_in": "r²SCAN", "starting_structure": "a calculated one from the Materials Project"}, "ground_state": {"method": "r²SCAN", "program": "our DFT code", "energy_above_hull_meV_per_atom": 0, "magnetic_order": "none"}, "notes_on_the_results": {"notes": ["No expansion was calculated, since the quasi-harmonic approximation needs every phonon to be real.", "There are imaginary modes at 4 of the 4 wavevectors that were calculated. The lowest calculated mode is 40i cm⁻¹ at L. It has 99% of its kinetic energy on F. F moves furthest. So the crystal would distort at 0 K, unless zero-point motion prevents it. Heat can make such a structure stable, which harmonic phonons can't show."]}, "run_times": {"this_property": ["Our DFT code, r²SCAN single point (39 atoms, 48 k-points): 66 s on 4 vCPUs (AMD EPYC).", "Our DFT code, r²SCAN single point, 105 runs: from 25 s (39 atoms, 48 k-points) to 76 s (78 atoms, 24 k-points) on 16 vCPUs, summing to 90 min.", "Our DFT code, r²SCAN DFPT permittivity and Born charges with their ground state (39 atoms, 36 k-points, further k-points of its own for the field's response): 26 s on 16 vCPUs (AMD EPYC).", "phonopy, phonon spectrum and thermal properties from given force constants (39 atoms): 16 s on 4 vCPUs (Intel Xeon).", "phonopy, phonon density of states from given force constants (39 atoms): 3 s on 4 vCPUs (Intel Xeon).", "Together these used 24 vCPU-hours."]}}